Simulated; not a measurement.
{"formula": "MgGa6", "space_group": "P4/nbm", "property": "orbital make-up of the electronic states", "method": {"name": "r²SCAN, with Löwdin's projections of the states", "program": "our DFT code", "known_error": "In our tests on 61 crystals, our DFT code and VASP agreed within 0.05 eV on a centre and 1 point on a share nine times in ten, but another choice of orbitals often changes a share by 10 to 60% of itself, and typically moves a centre by 0.1 eV, or by 0.3 for an early metal's d and 0.7 for a metal's p."}, "notes": ["Our DFT code projects the states on free atoms' orbitals, made orthogonal by Löwdin's method, and our own script averages over energy, so counts and shares are approximate.", "A shell's centre is the mean energy of the middle 80% of its filled states, over all its element's atoms, and its marks are the means around their 10% and 90% points. Its count includes its share of the bonds, so a formally empty shell has one too.", "Energies are from the Fermi level, and states are counted down to −17 eV. A shell may have gaps between its marks, so its centre is a mean and needn't be a level. Weight in a distant band can pull a mark far out, and the centre too.", "Densities of states are of both spins, and are converged to about 5%, except beside narrow peaks and in dips. Those at the Fermi level are averaged over about 0.1 eV, so beside a steep edge they take in its tail.", "The rest of the states lies in shells that aren't named, such as most elements' outer s, or in no orbital, as between the atoms. Most metals' empty p shells aren't projected on, so their neighbours' counts and shares take in part of that weight."], "values": {"filled_shells": {"Ga 4s": {"electrons_per_atom": 1.1, "centre_eV": -6.16, "lower_mark_eV": -10.2, "upper_mark_eV": -1.7}, "Ga 4p": {"electrons_per_atom": 2.1, "centre_eV": -3.84, "lower_mark_eV": -8.9, "upper_mark_eV": -0.7}}, "states_at_the_fermi_level_per_eV_per_atom": 0.31, "mean_states_per_eV_per_atom_in_ranges_from_the_fermi_level": {"−1.5 to 0 eV": 0.35, "−0.3 to 0 eV": 0.32, "0 to 0.3 eV": 0.33, "0 to 1.5 eV": 0.32}, "shares_at_the_fermi_level_percent": {"Ga 4p": 77, "Ga 4s": 17, "the rest": 7}, "states_at_the_fermi_level_per_eV_per_atom_of_its_element": {"Ga 4s": 0.061, "Ga 4p": 0.28}}, "structure": {"origin_choice": 2, "cell": {"a": 6.012, "c": 7.245}, "sites": [["Mg", "2c", 0.75, 0.25, 0], ["Ga", "4g", 0.25, 0.25, 0.1694], ["Ga", "8m", 0.0832, 0.9168, 0.3526]], "relaxed_in": "r²SCAN", "starting_structure": "a calculated one, made by putting other elements into a structure from the Materials Project or the Crystallography Open Database and relaxing it with the learned potential PET-OMat"}, "ground_state": {"method": "r²SCAN", "program": "our DFT code", "energy_above_hull_meV_per_atom": 61, "magnetic_order": "none"}, "notes_on_the_results": {"notes": ["Within 1.5 eV of the Fermi level the density of states, per eV and atom and averaged over about 0.1 eV, is highest (0.44) at +1.20 eV. Within 1.5 eV of the Fermi level it is lowest (0.24) at +0.70 eV."]}, "run_times": {"this_property": ["Our DFT code, r²SCAN single point with density of states (14 atoms, 180 k-points, 1,089-point k-mesh for the density of states): 25 s on 16 vCPUs (AMD EPYC)."]}}